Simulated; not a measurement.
{"property": "XPS core-level shifts at a defect", "host": "germanium", "formula": "Ge", "space_group": "Fd-3m", "defect": "S on a site of Ge next to an interstitial O", "symbol": "S_Ge–O_i(0)", "charge": 0, "series": ["Core-level shifts of O in germanium", "Core-level shifts of S in germanium", "Core-level shifts of the host's atoms around a guest on a site of Ge next to an interstitial O in germanium"], "method": "Every value is calculated by DFT, and not measured, in the plane-wave PAW program VASP 6.6.1. The cell has 216 sites, on the measured lattice (at 298 K, doi:10.1107/S0021889875010965), with one mean-value k-point, a cutoff of 410 eV, a finer grid for the density than usual and the PAW files Ge_GW, O and S_GW. The Ge that gets a hole has Ge_d_GW instead, whose d shell is in the valence, both with the hole and without, but not in the relaxation or the table of atoms. The start is the lowest state of this charge in an earlier search of many sites, shapes and spins, in r²SCAN and HSE06. Its relaxation is in the meta-GGA r²SCAN, as a closed shell. That state's bonds, charges and core levels are used to choose at most three atoms, within 5.5 Å of the defect. On that structure, r²SCAN, the screened hybrid HSE06 and the GGA PBEsol give each one's binding energy as the difference of two total energies (ΔSCF), without and with a whole core hole. Its electron leaves the cell, the valence electrons relax, and the atoms and the other core electrons are held. The hole has no spin, and there is no spin–orbit coupling. Such an energy holds a constant of the PAW file, so only its shift is given, from a reference in the same supercell. Our own code aligns each cell with the perfect one by its far atoms' core levels, and takes out the potential of a charged defect's images, as Kumagai and Oba's point charges (Phys. Rev. B 89, 195205) in the crystal's calculated static permittivity. Bader charges are from critic2, with the smooth valence density summed in the whole density's basins, so they can differ from all-electron ones. The warm-ups start from neutral atoms' density, which in a charged cell draws a harmless warning from VASP's mixer (BRMIX).", "definitions": "A positive shift is to a higher binding energy. It's that between two peaks of one sample, with one Fermi level, in the limit of few defects. A defect that moves the Fermi level also moves all the peaks together, which isn't counted. A charged defect's own potential is counted, with no screening by free carriers or by a nearby defect of the other sign. The initial-state part is from the Kohn–Sham core level in the ground state, and the screening part is the rest, which is negative where the electrons screen the hole better than at the reference. The final state is the one that an SCF with a closed shell reached, and there are no satellites, widths or intensities. Few atoms lie beside a dilute defect, so a shift doesn't show that its peak could be seen. A small v is a vacancy.", "lab_check": "This method missed its lab check, whose mark was a mean miss of 25%. On 36 shifts of a host's atom with one or two known bonds changed, r²SCAN's mean miss was 0.63 eV, or 56% of the measured shifts' mean size (59% in HSE06 and 52% in PBEsol). Of the 34 that were measured at 0.3 eV or more, it gave 33 the right sign and 1 almost no shift, but it gave the smaller shift of Si–H in silicon the wrong sign. All are lines of O, C, Si, Ge or As, so no metal's line was checked, and none was measured at a lone defect in a bulk crystal. They are of the same bond at a surface, at an interface or in a film, where its strain, screening and charge differ. Our shift was too large in 13 of the 14 where our defect was charged (mostly O–H), and too small in 15 of the 22 where it was neutral. On 6 shifts between two forms of a guest, mostly in heavily doped or implanted samples, r²SCAN's mean miss was 2.55 eV (89%), with every sign right. Most of that miss is from two shifts in SiO₂ between forms of opposite charge, which it made about 2.5 times too large.", "known_error": "In our tests in r²SCAN, a cell about twice as large moved 35 shifts at 16 charged defects by a mean 0.02 eV (1.5% of their mean size) and at most 0.08, and 12 shifts at 6 neutral ones by a mean 0.04 eV (6%) and at most 0.15, at a deep defect in silicon. A cutoff of 600 eV with harder PAW files for the light elements moved 20 shifts by a mean 0.01 eV (0.7%). Like atoms' core levels in the perfect cells differ by up to 0.04 eV, and mostly by under 0.01, so a shift of under 0.1 eV means little. Searching 61 defects again, with three times the random moves, found a lower state at 7 of their 183 stable charges (4%).", "notes": ["With one k-point, atoms that should be alike beside a deep defect in silicon can differ in their places and shifts, and the most shifted of them is the one given. This host's narrow gap probably gives it the same error.", "In our tests on a few gas molecules, the frozen core of this PAW file for S made S 2p shifts about 6% larger than all-electron ΔSCF's in PySCF."], "lines": [{"line": "O 1s", "atom": "O1", "which": "the defect's own O", "neighbours_in_r²SCAN": "2 Ge at 1.77 to 1.81 Å", "Bader_charge_in_r²SCAN_e": -1.2, "against": "the line of O_i(0) in the same crystal", "shift_eV": {"r²SCAN": 0.3, "HSE06": 0.31, "PBEsol": 0.26}, "agreement_between_methods": "The three methods agree on the sign. They span 0.05 eV, or 17% of their mean size.", "parts_in_r²SCAN_eV": {"initial_state": 0.32, "screening": -0.02}, "alignment_and_images_included_in_r²SCAN_eV": 0.01, "reference_sites_in_r²SCAN": [{"neighbours": "2 Ge at 1.79 Å", "Bader_charge_e": -1.22}]}, {"line": "S 2p", "atom": "S2", "which": "the defect's own S", "neighbours_in_r²SCAN": "3 Ge at 2.32 to 2.41 Å and 1 O at 2.91 Å", "Bader_charge_in_r²SCAN_e": -0.81, "against": "the line of S_Ge(0) in the same crystal", "note": "With the hole in the reference the lowest empty level lies only 0.03 eV in PBEsol above the highest filled one, at this k-point. So some charge may have fallen towards that hole, or another final state may lie close by, and this shift is less sure.", "shift_eV": {"r²SCAN": -0.12, "HSE06": -0.1, "PBEsol": -0.14}, "agreement_between_methods": "The three methods don't settle the sign, as at least one is within 0.1 eV of zero. They span 0.04 eV, or 33% of their mean size.", "parts_in_r²SCAN_eV": {"initial_state": -0.21, "screening": 0.09}, "alignment_and_images_included_in_r²SCAN_eV": 0.01, "reference_sites_in_r²SCAN": [{"neighbours": "3 Ge at 2.38 Å", "Bader_charge_e": -0.79}]}, {"line": "Ge 2p", "atom": "Ge3", "which": "the Ge whose bonds the defect changes most, or one of several such, which is on or near a site of its own, 1.8 Å from the nearest part of the defect", "neighbours_in_r²SCAN": "1 O at 1.77 Å, 1 S at 2.34 Å and 2 Ge at 2.42 to 2.46 Å", "Bader_charge_in_r²SCAN_e": 0.85, "against": "the line of Ge in the perfect crystal", "note": "With the hole the lowest empty level lies only 0.16 eV in PBEsol above the highest filled one, at this k-point. So some charge may have fallen towards that hole, or another final state may lie close by, and this shift is less sure.", "shift_eV": {"r²SCAN": 0.86, "HSE06": 0.91, "PBEsol": 0.74}, "agreement_between_methods": "The three methods agree on the sign. They span 0.17 eV, or 20% of their mean size.", "parts_in_r²SCAN_eV": {"initial_state": 0.53, "screening": 0.33}, "alignment_and_images_included_in_r²SCAN_eV": 0.02, "reference_sites_in_r²SCAN": [{"neighbours": "4 Ge at 2.45 Å", "Bader_charge_e": 0.0}]}], "structure_in_r²SCAN": {"shape": "One O lies between the sites, with 2 Ge at 1.77 to 1.81 Å. One S lies between the sites, with 3 Ge at 2.32 to 2.41 Å and 1 O at 2.91 Å. A 4-fold site of Ge is empty, 2.53 Å from the O and 1.12 Å from the S. Those two atoms are 2.91 Å apart. Of the host's other atoms, these have drawn apart: Ge–Ge from 2.45 to 3.28 Å.", "largest_force_eV_per_Å": 0.03, "triplet_above_the_closed_shell_at_this_structure_and_k_point_eV": 0.62, "references": {"O_i(0)": "One O lies between the sites, with 2 Ge at 1.79 Å. Of the host's other atoms, these have drawn apart: Ge–Ge from 2.45 to 3.36 Å.", "S_Ge(0)": "One S lies between the sites, with 3 Ge at 2.38 Å. A 4-fold site of Ge is empty, 1.08 Å from the S."}, "primitive_cell_Å": ["0.0000 2.8289 -2.8289", "-2.8285 -2.8288 0.0000", "0.0000 2.8289 2.8289"], "supercell_matrix": [[3, 6, 3], [3, 0, 3], [3, 0, -3]], "nearest_image_Å": 17}, "run_times": ["r²SCAN relaxation in VASP, with core levels and a triplet's single point, 2 runs (216 to 217 atoms): 1,543 to 4,853 s each on 16 vCPUs (AMD EPYC).", "r²SCAN relaxation of the perfect cell in VASP, with core levels (216 atoms): 403 s on 16 vCPUs (AMD EPYC).", "r²SCAN relaxation in VASP, with no result: 1,777 s on 16 vCPUs (Intel Xeon).", "r²SCAN relaxation in VASP, with core levels and a triplet's single point (217 atoms): 1,812 s on 32 vCPUs (AMD EPYC).", "r²SCAN single point in VASP, and its Bader charges in critic2, 4 runs (216 to 217 atoms): 734 to 1,158 s each on 16 vCPUs (AMD EPYC, Intel Xeon).", "r²SCAN single points without a core hole and with each, in VASP, from a semilocal warm-up, 5 runs (216 to 217 atoms): 807 to 3,008 s each on 16 vCPUs (AMD EPYC, Intel Xeon).", "HSE06 single point without a core hole, in VASP, from a semilocal warm-up, 6 runs (216 to 217 atoms): 1,335 to 2,944 s each on 16 vCPUs (AMD EPYC, Intel Xeon).", "HSE06 single point with a core hole, in VASP, from a semilocal warm-up, 6 runs (216 to 217 atoms): 1,590 to 2,549 s each on 16 vCPUs (AMD EPYC, Intel Xeon).", "PBEsol single points without a core hole and with each, in VASP, from a semilocal warm-up, 5 runs (216 to 217 atoms): 379 to 1,435 s each on 16 vCPUs (AMD EPYC).", "PBEsol single point without a core hole, in VASP, from a semilocal warm-up (216 atoms): 180 s on 16 vCPUs (AMD EPYC)."]}